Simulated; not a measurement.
{"formula": "Ho3Ga5O12", "space_group": "Ia-3d", "property": "lattice thermal conductivity", "of": {"temperature_K": 600}, "method": {"name": "the phonons' Boltzmann equation with three-phonon, four-phonon and isotope scattering, and wave-like tunnelling between branches, on forces from r²SCAN", "program": "Our DFT code, phono3py 4.13 and FourPhonon 1.3, with our own scripts for the force constants and the isotopes' scattering", "known_error": "In our test of r²SCAN near 300 K on 7 crystals with such strongly damped phonons, it was typically a factor of 1.4 from the measured value, and mostly too low. Our tests used an earlier version of our scripts."}, "notes": ["The conductivity is a mean over directions, for the perfect lattice as it is at 0 K, whether or not that survives to this temperature.", "The force constants were fitted to the forces in 18 randomly displaced supercells, with Born charges found by perturbation theory in our DFT code with r²SCAN.", "The strongest bonds set the cubic forces' share, which says little of a loosely held atom.", "The carriers' medians are weighted by the heat that each mode carries, and that of the free path needn't be the product of the other two. These medians follow whichever modes still carry the heat, so more scattering can raise them.", "Branches are counted from the lowest at each wavevector.", "The phonons' mesh has 125 wavevectors, and a listed mode's share of the heat is that of all its equivalent wavevectors together. The modes nearest Γ also stand for the longer waves that the mesh misses, so their shares, and those of the lowest frequencies, depend on the mesh.", "Tunnelling between branches is in the conductivity, and is left out of the shares of the heat and of the medians.", "The 4f levels of Ho, which scatter phonons and hold heat in a real crystal, are left out.", "An element's sites are numbered in the order in which the structure lists them.", "Wavevectors q are in the reciprocal axes of the conventional cell.", "Our tests of these vibrations against measurement had no crystal with a partly filled 4f shell in the core.", "The remaining notes are on the crystal's structure and ground state.", "Ho is calculated as trivalent, with its 4f electrons held in the core, so their moment and levels are left out. Its PAW file is pslibrary's, regenerated with an added f projector that was set by agreement with VASP.", "The gap in r²SCAN is usually too narrow, but the 4f levels that are left out, above all Pr's and Tb's, can really lie inside a wide gap, and make the real one narrower still."], "caution": "Some of these results are doubtful; see the notes after them.", "values": {"conductivity_W_per_m_K": 3.5, "isotopically_pure_conductivity_W_per_m_K": 3.5, "conductivity_in_100_nm_grains_W_per_m_K": 2.4, "frequency_below_which_heat_is_carried_in_100_nm_grains_cm-1": {"50%": 49, "90%": 162}, "percent_of_heat_by_the_lowest_three_branches_in_100_nm_grains": 72, "lattice_thermal_diffusivity_mm2_per_s": 1.1, "isochoric_heat_capacity_MJ_per_m3_K": 3.35, "heat_carriers": {"median_free_path_nm": 71, "median_speed_km_per_s": 3.3, "median_lifetime_ps": 15, "percent_of_heat_capacity_that_carries_half_the_heat": 0.17}, "frequency_below_which_heat_is_carried_cm-1": {"50%": 46, "90%": 92}, "percent_of_heat_by_frequency_cm-1": {"0 to 40": 36, "40 to 60": 41, "60 to 80": 9, "80 to 100": 5, "100 to 120": 1, "120 to 140": 2, "140 to 160": 1, "160 to 180": 1, "over 180": 5}, "percent_of_heat_by_branch": {"1": 23, "2": 37, "3": 24, "4": 1, "5": 3, "6": 1, "7 to 240": 11}, "modes_that_carry_the_most_heat": [{"branch": 2, "at": "q = (1/5, 1/5, 0)", "equivalent_wavevectors": 12, "frequency_cm-1": 27, "speed_km_per_s": 3.4, "lifetime_ps": 55, "percent_of_heat": 19.7}, {"branch": 3, "at": "q = (1/5, 1/5, 0)", "equivalent_wavevectors": 12, "frequency_cm-1": 49, "speed_km_per_s": 6.1, "lifetime_ps": 17, "percent_of_heat": 19.6}, {"branch": 1, "at": "q = (1/5, 1/5, 0)", "equivalent_wavevectors": 12, "frequency_cm-1": 26, "speed_km_per_s": 3.3, "lifetime_ps": 26, "percent_of_heat": 8.8}, {"branch": 2, "at": "q = (2/5, 1/5, 1/5)", "equivalent_wavevectors": 24, "frequency_cm-1": 45, "speed_km_per_s": 3.1, "lifetime_ps": 14, "percent_of_heat": 6.3}, {"branch": 1, "at": "q = (2/5, 1/5, 1/5)", "equivalent_wavevectors": 24, "frequency_cm-1": 45, "speed_km_per_s": 3.1, "lifetime_ps": 12, "percent_of_heat": 5.2}, {"branch": 2, "at": "q = (2/5, 0, 0)", "equivalent_wavevectors": 6, "frequency_cm-1": 38, "speed_km_per_s": 3.2, "lifetime_ps": 28, "percent_of_heat": 3.7}, {"branch": 1, "at": "q = (2/5, 0, 0)", "equivalent_wavevectors": 6, "frequency_cm-1": 38, "speed_km_per_s": 3.2, "lifetime_ps": 28, "percent_of_heat": 3.7}, {"branch": 3, "at": "q = (2/5, 0, 0)", "equivalent_wavevectors": 6, "frequency_cm-1": 66, "speed_km_per_s": 5.6, "lifetime_ps": 7.9, "percent_of_heat": 3.1}], "heat_capacity_weighted_anharmonic_linewidth_percent_of_frequency": 4.2, "cubic_forces_at_classical_thermal_displacements_percent_of_harmonic": 21, "four_phonon_percent_of_heat_carrying_phonons_scattering": 7, "tunnelling_percent_of_conductivity": 27}, "structure": {"cell": {"a": 12.233}, "sites": [["Ho", "24c", 0.125, 0, 0.25], ["Ga", "16a", 0, 0, 0], ["Ga", "24d", 0.375, 0, 0.25], ["O", "96h", 0.0272, 0.0561, 0.6501]], "relaxed_in": "r²SCAN", "starting_structure": "a measured one from the Crystallography Open Database"}, "ground_state": {"method": "r²SCAN", "program": "our DFT code", "energy_above_hull_meV_per_atom": 0, "magnetic_order_without_4f_moments": "none"}, "notes_on_the_results": {"notes": ["The isotopes' scattering is by Tamura's formula, with each atom's density of modes from our own sum over 4,166 wavevectors, in place of phono3py's widths. The Boltzmann equation's time includes two further solutions that were made as checks.", "The conductivity may not be converged, since in the relaxation-time approximation it changes by 12% between a coarser mesh of phonons and this one.", "The conductivity would be 5% higher without four-phonon scattering, and unchanged in the relaxation-time approximation.", "Our own correction for the longest sound waves, which phono3py's mesh samples poorly, gives 18% of the conductivity.", "The grains' walls are taken to scatter every phonon. The conductivity in grains includes 0.97 W/(m K) of tunnelling, which was calculated again with the walls' scattering added to the modes' widths.", "Tunnelling isn't calculated again for the mean values without four-phonon scattering and with one isotope of each element, but is held at 0.97 W/(m K).", "By the fitted force constants, the lowest optical mode at Γ is 84 cm⁻¹, with 83% of its kinetic energy on Ho and 11% on Ga (10% on Ga1); and the lowest mode of the waves that double the cell, at N, is 62 cm⁻¹, moving the atoms mostly across the wavevector, with 57% of its kinetic energy on Ho, 28% on Ga (17% on Ga2 and 12% on Ga1) and 15% on O. A mode can be low because its atoms are heavy, so these shares needn't show which atom is held most loosely.", "At 600 K its phonons are strongly damped. Heat then also shifts their frequencies, which is left out, and can change the value by a third or more.", "A separate calculation of its harmonic spectrum, by frozen waves, found no imaginary mode at its own wavevectors."]}, "run_times": {"this_property": ["Drawing of randomly displaced supercells: 5 s on 4 vCPUs (AMD EPYC).", "Our DFT code, r²SCAN single point, 22 runs: from 28 s (320 atoms, 1 k-point) to 2.1 min (400 atoms, 2 k-points) on 16 vCPUs, summing to 23 min.", "Our DFT code, r²SCAN DFPT permittivity and Born charges with their ground state (80 atoms, 3×3×3 k-mesh): 5.7 min on 16 vCPUs (AMD EPYC).", "phono3py and FourPhonon, phonon Boltzmann transport with three-phonon scattering and randomly sampled four-phonon processes, after a fit of force constants to given forces (80 atoms, 125 three-phonon q-points): 12 min on 32 vCPUs (AMD EPYC).", "Together these used 14 vCPU-hours."]}}